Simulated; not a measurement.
{"material": "amorphous Sc₀.₉Lu₀.₁O₁.₅ on monolayer WS₂", "family": "amorphous insulators on monolayer channels", "design": {"channel": "WS2", "host": "Sc", "guest": "Lu", "share": 0.1, "nitrogen": 0}, "what": "one periodic stack of amorphous Sc₀.₉Lu₀.₁O₁.₅ and monolayer WS₂, with two interfaces", "formula": "Lu5Sc43W12H8O76S24", "method": "A stack is periodic, with one perfect trigonal prismatic sheet of 12 formula units between the two faces of a film of the insulator. The film was melted and quenched alone by the learned potential PET-MAD, with every mass set to 25 u, and four hydrogens on each face, which extra anions balance (two H₂O in an oxide). Restraints kept it within 21 Å, the anions apart, and each hydrogen on an anion near its face. That potential, with D3's dispersion, laid the sheet on the film and set the stack's height. Then r²SCAN+rVV10 relaxed its atoms for up to about eight steps at Γ, and r²SCAN at one other k-point lined up the sheet and the film's middle by the potentials at their atoms. The insulator's edges are medians over 6 cells of the glass alone, which PET-MAD quenched and r²SCAN relaxed. They are from PBE0 with 1/ε∞ of exact exchange, in one snapshot of PET-MAD's zero-point and 300 K vibrations. The sheet is cut from the 2H crystal, as r²SCAN+rVV10 relaxes that. Its edges are the free sheet's in HSE06, each moved as spin–orbit coupling moves r²SCAN's. The code is our DFT code, but for the crystal, the spin–orbit shifts and the glass's ε∞, which are VASP's.", "check_against_measurements": {"summary": "This method failed its check, against 20 barriers for holes by photoemission on MoS₂ and WS₂ of one or more layers. A change of insulator was 1.31 eV off (root mean square), where 0.5 was allowed and predicting no change gives 1.28. The values were 1.0 eV off, and the worst, one each of TiO₂ and ZnO, 2.5 eV. Three changes of channel on silica were 0.95 eV off, against 0.57. Six conduction edges by internal photoemission were from 0.4 eV too low to 1.4 eV too high. These figures are from before hydrogen was tethered to the anions in the melt. The channel's gap, which the barrier for electrons subtracts, is unchecked, as are the density, the permittivity and the bonds.", "properties": {}}, "caveats": ["The barriers rest on the dipoles of the film's faces, which the potential and the assumed amount of hydrogen set, and the standard errors leave that out. The potential feels no long-range field, and nothing keeps a film unpolarised. So a stack's barriers are for the film's middle, between faces whose own can differ by 2 eV. An insulator that is grown on a sheet may meet it quite differently, and its screening of the sheet's gap isn't included.", "A stack has a gap if r²SCAN gives it over 0.3 eV at its one k-point. The others are averaged in, and the mean is unsound if they are the majority.", "By our own rule, a cell is partly crystallised if its cations' strongest Bragg peak is over half a perfect crystal's. Glassy ones have 0.15 to 0.4 of it, and some lie between.", "The hybrid's gaps of these glasses can miss those of real films by about 2 eV either way. Silica's is 9.9 eV against a measured 8.9 (Afanas'ev and Stesmans, 2000).", "The quick quench leaves defects in some films, such as molecules of water, or silicon with under four anions."], "this_stack": {"electron_barrier_ev": 2.562, "hole_barrier_ev": 1.238, "r2scan_gap_at_one_k_point_ev": 2.213}, "mean_of_all_stacks": {"electron_barrier_ev": 2.48, "hole_barrier_ev": 1.322, "percent_with_a_gap": 93.75}, "partly_crystallised": false, "strongest_bragg_peak_of_the_cations": 0.35, "closest_pair_across_without_hydrogen": {"atoms": "S–O", "angstrom": 2.9}, "hydrogens_on_no_anion": 0, "oxygens_with_two_or_more_hydrogens": 0, "quench_ps": 15.6, "structure_from_learned_potential": {"lattice_angstrom": [[10.97, 0.0, 0.0], [-5.485, 9.5, 0.0], [0.0, 0.0, 23.587]], "sites_fractional": [["W", 0.1622, 0.6611, 0.0546], ["S", 0.8303, 0.3292, 0.9882], ["S", 0.8308, 0.3307, 0.121], ["W", 0.3308, 0.9959, 0.0552], ["S", 0.9967, 0.662, 0.9873], ["S", 0.9966, 0.6631, 0.1205], ["W", 0.1636, 0.1625, 0.0541], ["S", 0.8311, 0.8302, 0.9869], ["S", 0.8312, 0.8292, 0.1195], ["W", 0.3279, 0.4934, 0.053], ["S", 0.9968, 0.1632, 0.988], ["S", 0.997, 0.162, 0.1203], ["W", 0.4975, 0.8293, 0.0545], ["S", 0.1618, 0.4954, 0.9878], ["S", 0.164, 0.4955, 0.1205], ["W", 0.4977, 0.3303, 0.0546], ["S", 0.1644, 0.9962, 0.9887], ["S", 0.1633, 0.9959, 0.1204], ["W", 0.6651, 0.6623, 0.0533], ["S", 0.3303, 0.3268, 0.9869], ["S", 0.3297, 0.3291, 0.1201], ["W", 0.8306, 0.9957, 0.0538], ["S", 0.4972, 0.6628, 0.9877], ["S", 0.4952, 0.659, 0.1183], ["W", 0.6647, 0.1637, 0.0549], ["S", 0.3305, 0.8271, 0.9895], ["S", 0.3306, 0.8287, 0.1209], ["W", 0.8303, 0.4964, 0.0542], ["S", 0.4989, 0.164, 0.9895], ["S", 0.4971, 0.1635, 0.1211], ["W", 0.997, 0.8286, 0.0537], ["S", 0.6638, 0.4955, 0.9875], ["S", 0.6641, 0.4976, 0.1207], ["W", 0.9968, 0.3296, 0.0545], ["S", 0.6633, 0.9962, 0.9882], ["S", 0.6648, 0.9965, 0.1203], ["O", 0.2129, 0.2769, 0.2989], ["O", 0.1199, 0.6804, 0.6074], ["O", 0.9116, 0.7624, 0.6143], ["Sc", 0.1873, 0.3332, 0.6936], ["O", 0.5268, 0.5718, 0.7572], ["Sc", 0.3149, 0.1712, 0.8628], ["O", 0.2754, 0.52, 0.7369], ["O", 0.542, 0.8147, 0.4543], ["O", 0.5192, 0.4079, 0.2649], ["Sc", 0.0197, 0.9422, 0.8113], ["O", 0.3949, 0.1699, 0.4792], ["O", 0.5628, 0.0113, 0.807], ["O", 0.3355, 0.9455, 0.4116], ["O", 0.8388, 0.7206, 0.7467], ["O", 0.4561, 0.1913, 0.5985], ["O", 0.6086, 0.9213, 0.5545], ["Sc", 0.2455, 0.4472, 0.3535], ["O", 0.8657, 0.1034, 0.3176], ["Sc", 0.7815, 0.3556, 0.5005], ["Sc", 0.8634, 0.2405, 0.3759], ["Lu", 0.7584, 0.6273, 0.4497], ["Sc", 0.993, 0.7742, 0.6925], ["Sc", 0.9926, 0.997, 0.598], ["O", 0.7665, 0.6026, 0.2847], ["Sc", 0.9372, 0.7387, 0.3264], ["O", 0.5879, 0.828, 0.7206], ["O", 0.8384, 0.3574, 0.8113], ["Sc", 0.9274, 0.3601, 0.7365], ["O", 0.3194, 0.4609, 0.6289], ["Sc", 0.7484, 0.9734, 0.4906], ["Sc", 0.3195, 0.8458, 0.3385], ["Sc", 0.9349, 0.9925, 0.3679], ["O", 0.911, 0.094, 0.5471], ["O", 0.2309, 0.2356, 0.5469], ["O", 0.1044, 0.1076, 0.867], ["Lu", 0.0509, 0.5685, 0.3998], ["O", 0.046, 0.3802, 0.5514], ["O", 0.5188, 0.498, 0.5261], ["Sc", 0.7174, 0.6218, 0.5852], ["O", 0.929, 0.3713, 0.449], ["O", 0.4247, 0.5851, 0.312], ["Sc", 0.3544, 0.5773, 0.8162], ["O", 0.3226, 0.6469, 0.5277], ["O", 0.318, 0.3512, 0.8229], ["Lu", 0.8567, 0.5705, 0.8013], ["O", 0.321, 0.7488, 0.7855], ["O", 0.1157, 0.7234, 0.4707], ["O", 0.3355, 0.9967, 0.8893], ["O", 0.0431, 0.9537, 0.3083], ["Sc", 0.1133, 0.2885, 0.8402], ["O", 0.6806, 0.2334, 0.3562], ["Sc", 0.2679, 0.0674, 0.7082], ["O", 0.6527, 0.1341, 0.4804], ["Sc", 0.4853, 0.3773, 0.7658], ["O", 0.0485, 0.405, 0.3472], ["O", 0.5813, 0.6918, 0.613], ["O", 0.0514, 0.9787, 0.7244], ["Sc", 0.5571, 0.0773, 0.5577], ["Sc", 0.2419, 0.1189, 0.3311], ["O", 0.1801, 0.4842, 0.8567], ["O", 0.4845, 0.1274, 0.7263], ["O", 0.0419, 0.7697, 0.8321], ["O", 0.893, 0.1021, 0.4312], ["O", 0.1852, 0.9805, 0.6265], ["O", 0.4332, 0.2575, 0.3717], ["O", 0.0768, 0.9309, 0.5207], ["Sc", 0.1915, 0.6422, 0.7153], ["O", 0.5183, 0.2846, 0.836], ["Sc", 0.5204, 0.7223, 0.3772], ["Sc", 0.6325, 0.223, 0.7953], ["O", 0.5428, 0.7479, 0.8487], ["O", 0.5156, 0.9928, 0.6436], ["Sc", 0.1293, 0.9178, 0.4399], ["O", 0.6139, 0.4518, 0.6322], ["Sc", 0.2994, 0.8653, 0.6226], ["Sc", 0.4335, 0.3648, 0.4484], ["Sc", 0.5209, 0.1532, 0.4203], ["Sc", 0.634, 0.8915, 0.6357], ["O", 0.3418, 0.2784, 0.7018], ["Sc", 0.5235, 0.6919, 0.5269], ["Sc", 0.6026, 0.6227, 0.2702], ["O", 0.8258, 0.9418, 0.6492], ["O", 0.0349, 0.2553, 0.7604], ["Sc", 0.9018, 0.0588, 0.7193], ["Sc", 0.4681, 0.9251, 0.7305], ["O", 0.1382, 0.0871, 0.4048], ["Sc", 0.2445, 0.8584, 0.8255], ["O", 0.2477, 0.0355, 0.797], ["Sc", 0.1965, 0.5414, 0.593], ["O", 0.6457, 0.3781, 0.4486], ["Sc", 0.4184, 0.3664, 0.5929], ["O", 0.5691, 0.5584, 0.4031], ["O", 0.8465, 0.9588, 0.7949], ["O", 0.6509, 0.8043, 0.2242], ["O", 0.2372, 0.8567, 0.7098], ["Sc", 0.9198, 0.2472, 0.6107], ["Lu", 0.6513, 0.4136, 0.3437], ["O", 0.8003, 0.1871, 0.6942], ["O", 0.2935, 0.6663, 0.3935], ["Lu", 0.0794, 0.2572, 0.4884], ["Sc", 0.0253, 0.729, 0.5477], ["Sc", 0.4569, 0.6174, 0.685], ["Sc", 0.2799, 0.0821, 0.547], ["O", 0.6744, 0.3875, 0.7384], ["O", 0.5175, 0.887, 0.3289], ["O", 0.9281, 0.8194, 0.4091], ["O", 0.8557, 0.5624, 0.3826], ["O", 0.0626, 0.4273, 0.6653], ["O", 0.3476, 0.927, 0.5399], ["O", 0.3495, 0.7176, 0.6557], ["Sc", 0.6916, 0.9478, 0.2879], ["Sc", 0.6906, 0.758, 0.7859], ["O", 0.7397, 0.7755, 0.5107], ["Sc", 0.6157, 0.2726, 0.6593], ["O", 0.7394, 0.2621, 0.5867], ["O", 0.3416, 0.019, 0.2912], ["O", 0.7178, 0.8138, 0.3353], ["O", 0.7292, 0.6381, 0.8483], ["O", 0.8334, 0.5668, 0.5275], ["O", 0.0443, 0.1717, 0.649], ["O", 0.9906, 0.5861, 0.7305], ["O", 0.2589, 0.3829, 0.4314], ["Sc", 0.3345, 0.788, 0.4702], ["O", 0.112, 0.7295, 0.3332], ["H", 0.4178, 0.3609, 0.2674], ["H", 0.4365, 0.086, 0.2801], ["H", 0.1254, 0.2415, 0.2784], ["H", 0.6011, 0.7977, 0.1897], ["H", 0.6857, 0.6075, 0.8848], ["H", 0.3671, 0.9818, 0.9253], ["H", 0.5692, 0.7536, 0.8879], ["H", 0.5802, 0.9466, 0.8289]]}, "structure_after_r2scan": {"lattice_angstrom": [[10.97, 0.0, 0.0], [-5.485, 9.5, 0.0], [0.0, 0.0, 23.587]], "sites_fractional": [["W", 0.1576, 0.6373, 0.0586], ["S", 0.8248, 0.3053, 0.9917], ["S", 0.8246, 0.3054, 0.1253], ["W", 0.3241, 0.9712, 0.0589], ["S", 0.9912, 0.6379, 0.9918], ["S", 0.991, 0.6379, 0.1251], ["W", 0.1568, 0.1367, 0.0584], ["S", 0.8249, 0.8051, 0.9913], ["S", 0.8242, 0.8043, 0.1248], ["W", 0.322, 0.469, 0.0571], ["S", 0.9906, 0.1382, 0.9919], ["S", 0.9906, 0.1373, 0.1251], ["W", 0.4905, 0.8044, 0.0581], ["S", 0.1556, 0.4706, 0.9916], ["S", 0.1582, 0.4707, 0.125], ["W", 0.4914, 0.3055, 0.0587], ["S", 0.157, 0.9702, 0.9925], ["S", 0.157, 0.9709, 0.1254], ["W", 0.6583, 0.6379, 0.0579], ["S", 0.3236, 0.3016, 0.9908], ["S", 0.3233, 0.3043, 0.1246], ["W", 0.8242, 0.971, 0.0583], ["S", 0.4906, 0.6375, 0.9912], ["S", 0.4878, 0.6335, 0.123], ["W", 0.6585, 0.1395, 0.0585], ["S", 0.3237, 0.8044, 0.9921], ["S", 0.3245, 0.8041, 0.1252], ["W", 0.8244, 0.4716, 0.0585], ["S", 0.4921, 0.1393, 0.9932], ["S", 0.4914, 0.1389, 0.1255], ["W", 0.9906, 0.8044, 0.0585], ["S", 0.6579, 0.4711, 0.9916], ["S", 0.658, 0.4721, 0.1251], ["W", 0.9908, 0.3047, 0.0587], ["S", 0.6576, 0.9719, 0.9916], ["S", 0.658, 0.9734, 0.1239], ["O", 0.2125, 0.2829, 0.2979], ["O", 0.122, 0.6881, 0.6077], ["O", 0.9132, 0.7711, 0.6126], ["Sc", 0.19, 0.3395, 0.6922], ["O", 0.5254, 0.579, 0.7568], ["Sc", 0.3164, 0.1758, 0.8612], ["O", 0.2747, 0.5263, 0.7365], ["O", 0.5437, 0.8217, 0.4536], ["O", 0.5177, 0.415, 0.2651], ["Sc", 0.0221, 0.9492, 0.8096], ["O", 0.4012, 0.18, 0.4792], ["O", 0.551, 0.0144, 0.8097], ["O", 0.3382, 0.952, 0.4113], ["O", 0.8403, 0.7297, 0.7452], ["O", 0.454, 0.1966, 0.599], ["O", 0.6108, 0.9295, 0.5534], ["Sc", 0.2476, 0.4543, 0.3517], ["O", 0.8691, 0.11, 0.3156], ["Sc", 0.7843, 0.3623, 0.499], ["Sc", 0.8658, 0.2469, 0.3739], ["Lu", 0.7606, 0.6337, 0.448], ["Sc", 0.9959, 0.7828, 0.6906], ["Sc", 0.9937, 0.0042, 0.5957], ["O", 0.7698, 0.6089, 0.2819], ["Sc", 0.9401, 0.7451, 0.3242], ["O", 0.5911, 0.8368, 0.7204], ["O", 0.8422, 0.3653, 0.8098], ["Sc", 0.9327, 0.367, 0.7354], ["O", 0.3214, 0.468, 0.628], ["Sc", 0.7502, 0.9801, 0.4891], ["Sc", 0.3227, 0.8515, 0.3381], ["Sc", 0.939, 0.9993, 0.366], ["O", 0.9129, 0.1024, 0.5455], ["O", 0.2309, 0.2419, 0.5453], ["O", 0.1073, 0.113, 0.8678], ["Lu", 0.0528, 0.5747, 0.3985], ["O", 0.0472, 0.3879, 0.5508], ["O", 0.5215, 0.5059, 0.5243], ["Sc", 0.7189, 0.629, 0.5835], ["O", 0.9336, 0.3768, 0.448], ["O", 0.4256, 0.595, 0.3107], ["Sc", 0.355, 0.5864, 0.8157], ["O", 0.3256, 0.656, 0.5278], ["O", 0.321, 0.355, 0.8226], ["Lu", 0.8562, 0.5755, 0.7982], ["O", 0.3206, 0.753, 0.7853], ["O", 0.1172, 0.7284, 0.4697], ["O", 0.3334, 0.998, 0.892], ["O", 0.0467, 0.9607, 0.3056], ["Sc", 0.1175, 0.2933, 0.8387], ["O", 0.6826, 0.2389, 0.3544], ["Sc", 0.2705, 0.0755, 0.7064], ["O", 0.6558, 0.1414, 0.4793], ["Sc", 0.4874, 0.3852, 0.7662], ["O", 0.0506, 0.412, 0.3457], ["O", 0.583, 0.699, 0.6119], ["O", 0.0537, 0.9863, 0.7228], ["Sc", 0.5594, 0.0851, 0.5564], ["Sc", 0.2452, 0.1255, 0.3286], ["O", 0.1845, 0.4869, 0.8592], ["O", 0.488, 0.1346, 0.7255], ["O", 0.044, 0.7777, 0.8297], ["O", 0.8955, 0.108, 0.4294], ["O", 0.1859, 0.9851, 0.6256], ["O", 0.4361, 0.2633, 0.3707], ["O", 0.0786, 0.9365, 0.5191], ["Sc", 0.1933, 0.6496, 0.7139], ["O", 0.5208, 0.2869, 0.8363], ["Sc", 0.523, 0.7294, 0.3765], ["Sc", 0.6362, 0.23, 0.7935], ["O", 0.5449, 0.7566, 0.8485], ["O", 0.5169, 0.9999, 0.6426], ["Sc", 0.13, 0.9212, 0.438], ["O", 0.6142, 0.4584, 0.6306], ["Sc", 0.3018, 0.8733, 0.6214], ["Sc", 0.435, 0.3708, 0.4466], ["Sc", 0.5229, 0.1595, 0.4191], ["Sc", 0.6342, 0.8976, 0.6344], ["O", 0.3447, 0.2865, 0.7024], ["Sc", 0.5258, 0.6996, 0.5258], ["Sc", 0.6051, 0.6306, 0.2714], ["O", 0.8274, 0.9518, 0.6472], ["O", 0.0386, 0.2611, 0.7591], ["Sc", 0.9045, 0.0652, 0.7179], ["Sc", 0.4693, 0.9322, 0.7292], ["O", 0.1418, 0.0915, 0.4024], ["Sc", 0.2471, 0.8668, 0.8235], ["O", 0.2489, 0.0436, 0.7955], ["Sc", 0.198, 0.5485, 0.5923], ["O", 0.6492, 0.3852, 0.4466], ["Sc", 0.419, 0.3734, 0.5906], ["O", 0.5728, 0.5651, 0.4002], ["O", 0.8491, 0.966, 0.7941], ["O", 0.6345, 0.8042, 0.223], ["O", 0.2426, 0.8663, 0.71], ["Sc", 0.9211, 0.2533, 0.6096], ["Lu", 0.6538, 0.4189, 0.3419], ["O", 0.8027, 0.1948, 0.694], ["O", 0.2966, 0.6744, 0.3927], ["Lu", 0.0787, 0.266, 0.4862], ["Sc", 0.0271, 0.7352, 0.5468], ["Sc", 0.4581, 0.6244, 0.684], ["Sc", 0.2811, 0.0893, 0.5454], ["O", 0.6749, 0.3962, 0.7385], ["O", 0.5226, 0.896, 0.3292], ["O", 0.9297, 0.8252, 0.4067], ["O", 0.8585, 0.569, 0.3808], ["O", 0.0654, 0.4341, 0.6642], ["O", 0.3496, 0.9347, 0.5389], ["O", 0.353, 0.7259, 0.6556], ["Sc", 0.6934, 0.9546, 0.2872], ["Sc", 0.6912, 0.7656, 0.7843], ["O", 0.742, 0.7833, 0.5095], ["Sc", 0.6155, 0.2801, 0.6578], ["O", 0.7397, 0.2688, 0.5859], ["O", 0.3495, 0.027, 0.291], ["O", 0.7203, 0.8193, 0.3331], ["O", 0.7265, 0.6398, 0.8461], ["O", 0.835, 0.5731, 0.5261], ["O", 0.0475, 0.1788, 0.6473], ["O", 0.9925, 0.5942, 0.7284], ["O", 0.2606, 0.389, 0.4295], ["Sc", 0.3361, 0.7951, 0.4696], ["O", 0.1159, 0.7384, 0.3328], ["H", 0.4164, 0.3701, 0.268], ["H", 0.4484, 0.0943, 0.2862], ["H", 0.1207, 0.2453, 0.2805], ["H", 0.5505, 0.7856, 0.203], ["H", 0.6693, 0.598, 0.879], ["H", 0.4297, 0.0223, 0.8985], ["H", 0.5753, 0.7618, 0.8871], ["H", 0.5712, 0.9481, 0.8291]]}, "definitions": "The barrier for holes is the channel's valence edge less the insulator's, and that for electrons is the insulator's conduction edge less the channel's. By our own rule, the glass's valence edge passes over one filled level for every 20 anions, which in oxides usually puts it 0.2 to 0.7 eV under the highest, and with nitrogen can put it further. Its conduction edge passes over up to as many empty levels that are spread over fewer than ten atoms.", "run_times": ["r²SCAN and HSE06 on the channel in our DFT code, 2 runs (3 to 12 atoms): 22 to 28 s each on 16 vCPUs (AMD EPYC, Intel Xeon).", "melt, quench and vibrations of the glass with PET-MAD, 6 runs (105 atoms): 1,965 to 2,564 s each on 4 vCPUs (AMD EPYC).", "r²SCAN relaxation of the glass in our DFT code, 6 runs (105 atoms): 115 to 315 s each on 16 vCPUs (AMD EPYC).", "levels of the glass in our DFT code, once with HSE06 and twice with dielectric-dependent PBE0, 6 runs (105 atoms): 266 to 938 s each on 16 vCPUs (AMD EPYC, Intel Xeon).", "melt and quench of the film with PET-MAD, 16 runs (132 atoms): 1,989 to 4,510 s each on 4 vCPUs (AMD EPYC).", "relaxation of the sheet on the film with PET-MAD and D3, 16 runs (168 atoms): 335 to 875 s each on 4 vCPUs (AMD EPYC, Intel Xeon).", "r²SCAN+rVV10 relaxation of the stack in our DFT code, 16 runs (168 atoms): 76 to 1,269 s each on 16 vCPUs (AMD EPYC, Intel Xeon)."]}